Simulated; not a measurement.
{"formula": "Tl8HfMo6O24", "space_group": "C2/m", "property": "electric field gradients and quadrupole couplings", "method": {"name": "r²SCAN", "program": "dft", "known_error": "In our tests on 74 crystals, 83 quadrupole couplings of various elements lay typically 10% from the measured ones, and within 25% four times in five, though small ones can be far off."}, "notes": ["The gradients are for atoms at rest. Vzz is the tensor's principal value of largest size. A coupling is the size of eQVzz/h, for the isotope's tabulated quadrupole moment Q (Stone, IAEA, INDC(NDS)-0833, 2021). A site's number counts its element's sites in the structure's order.", "Spin–orbit coupling is left out, which can move the gradients at and beside Tl and Hf. In our tests it moved some heavy elements' by next to nothing, and Bi's in Bi₂Se₃ by over half.", "We haven't compared a gradient at Tl1, Tl2 and Tl3 with measurement, so the known error doesn't cover it.", "The remaining notes are on the crystal's structure and ground state.", "In a wide-gap oxide of Ti, V, Nb, Ta, Mo or W, the gap in r²SCAN is typically 0 to 15% below the measured edge of absorption, by our tests.", "With spin–orbit coupling a gap in r²SCAN is usually too narrow, so it needn't be nearer the real one than the gap without."], "caution": "Some of these results are doubtful; see the notes after them.", "values": {"sites": {"Tl1": {"Vzz_1e21_V_per_m2": -10.2, "asymmetry": 0.53}, "Tl2": {"Vzz_1e21_V_per_m2": -13.1, "asymmetry": 0.79}, "Tl3": {"Vzz_1e21_V_per_m2": 7.55, "asymmetry": 0.56}, "Hf": {"Vzz_1e21_V_per_m2": 9.32, "asymmetry": 0.86, "isotope": "177Hf", "quadrupole_coupling_size_MHz": 759, "highest_NQR_line_MHz": 150}, "Mo1": {"Vzz_1e21_V_per_m2": -3.65, "asymmetry": 0.73, "isotope": "95Mo", "quadrupole_coupling_size_MHz": 1.94, "highest_NQR_line_MHz": 0.536}, "Mo2": {"Vzz_1e21_V_per_m2": 4.27, "asymmetry": 0.4, "isotope": "95Mo", "quadrupole_coupling_size_MHz": 2.27, "highest_NQR_line_MHz": 0.661}, "O1": {"Vzz_1e21_V_per_m2": 3.1, "asymmetry": 0.18, "Vzz_axis": "at 14° to its shortest bond (to Mo)", "isotope": "17O", "quadrupole_coupling_size_MHz": 1.92, "highest_NQR_line_MHz": 0.571}, "O2": {"Vzz_1e21_V_per_m2": 2.5, "asymmetry": 0.07, "Vzz_axis": "at 21° to its shortest bond (to Mo)", "isotope": "17O", "quadrupole_coupling_size_MHz": 1.55, "highest_NQR_line_MHz": 0.463}, "O3": {"Vzz_1e21_V_per_m2": -1.76, "asymmetry": 0.62, "Vzz_axis": "at 86° to its shortest bond (to Mo)", "isotope": "17O", "quadrupole_coupling_size_MHz": 1.09, "highest_NQR_line_MHz": 0.308}, "O4": {"Vzz_1e21_V_per_m2": -1.84, "asymmetry": 0.57, "Vzz_axis": "at 78° to its shortest bond (to Mo)", "isotope": "17O", "quadrupole_coupling_size_MHz": 1.14, "highest_NQR_line_MHz": 0.324}, "O5": {"Vzz_1e21_V_per_m2": 2.9, "asymmetry": 0.17, "Vzz_axis": "towards a neighbouring Mo", "isotope": "17O", "quadrupole_coupling_size_MHz": 1.8, "highest_NQR_line_MHz": 0.536}, "O6": {"Vzz_1e21_V_per_m2": -1.91, "asymmetry": 0.87, "Vzz_axis": "at 84° to its shortest bond (to Mo)", "isotope": "17O", "quadrupole_coupling_size_MHz": 1.18, "highest_NQR_line_MHz": 0.319}, "O7": {"Vzz_1e21_V_per_m2": -1.57, "asymmetry": 0.88, "Vzz_axis": "at 76° to its shortest bond (to Mo)", "isotope": "17O", "quadrupole_coupling_size_MHz": 0.972, "highest_NQR_line_MHz": 0.262}}}, "structure": {"cell": {"a": 9.955, "b": 18.965, "c": 7.873, "beta": 108.49}, "sites": [["Tl", "4g", 0, 0.3351, 0], ["Tl", "4i", 0.2203, 0, 0.1485], ["Tl", "8j", 0.1898, 0.3238, 0.6071], ["Hf", "2c", 0, 0, 0.5], ["Mo", "4i", 0.3895, 0, 0.7152], ["Mo", "8j", 0.1021, 0.157, 0.795], ["O", "4i", 0.2176, 0, 0.5373], ["O", "4i", 0.3501, 0, 0.9164], ["O", "8j", 0.0096, 0.4256, 0.2979], ["O", "8j", 0.0139, 0.229, 0.2644], ["O", "8j", 0.0141, 0.0757, 0.6939], ["O", "8j", 0.1747, 0.1475, 0.0284], ["O", "8j", 0.2399, 0.1751, 0.7086]], "relaxed_in": "r²SCAN", "starting_structure": "a calculated one from the Materials Project"}, "ground_state": {"method": "r²SCAN", "program": "dft", "energy_above_hull_meV_per_atom": 0, "magnetic_order": "none"}, "notes_on_the_results": {"notes": ["By Löwdin's projections, O1's p orbital along the axis of Vzz holds 1.57 electrons, and the two across it 1.68 each on average; O2's p orbital along the axis of Vzz holds 1.52 electrons, and the two across it 1.64 each on average; O5's p orbital along the axis of Vzz holds 1.56 electrons, and the two across it 1.68 each on average. These counts move charge from anions to cations, so they compare only between sites with like neighbours, and to about 0.03 electron. In our tests an imbalance of under 0.2 electron followed the gradient poorly.", "Where the asymmetry is near 1, Vzz's sign and axis say little.", "The remaining notes are on the crystal's structure and ground state.", "The ground state's band edges weren't searched for again with spin–orbit coupling, so its gap with that may be too wide."]}, "run_times": {"this_property": ["r²SCAN single point with electric field gradients (39 atoms, 60 k-points): 31 s on 16 vCPUs (AMD EPYC).", "r²SCAN single point (39 atoms, 60 k-points): 44 s on 16 vCPUs (AMD EPYC).", "Together these used 20 vCPU-minutes."]}}